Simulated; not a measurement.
{"formula": "ScHfIn2", "space_group": "Cmmm", "property": "orbital make-up of the electronic states", "method": {"name": "r²SCAN, with Löwdin's projections of the states", "program": "our DFT code", "known_error": "In our tests on 61 crystals, our DFT code and VASP agreed within 0.05 eV on a centre and 1 point on a share nine times in ten, but another choice of orbitals often changes a share by 10 to 60% of itself, and typically moves a centre by 0.1 eV, or by 0.3 for an early metal's d and 0.7 for a metal's p."}, "notes": ["Our DFT code projects the states on free atoms' orbitals, made orthogonal by Löwdin's method, and our own script averages over energy, so counts and shares are approximate.", "A shell's centre is the mean energy of the middle 80% of its filled states, over all its element's atoms, and its marks are the means around their 10% and 90% points. Its count includes its share of the bonds, so a formally empty shell has one too.", "Energies are from the Fermi level, and states are counted down to −17 eV. A shell may have gaps between its marks, so its centre is a mean and needn't be a level. Weight in a distant band can pull a mark far out, and the centre too.", "Densities of states are of both spins, and are converged to about 5%, except beside narrow peaks and in dips. Those at the Fermi level are averaged over about 0.1 eV, so beside a steep edge they take in its tail.", "The rest of the states lies in shells that aren't named, such as most elements' outer s, or in no orbital, as between the atoms. Most metals' empty p shells aren't projected on, so their neighbours' counts and shares take in part of that weight.", "The d shell of Sc is wide enough to take in part of the neighbours' states, so its weight in the filled states and at the Fermi level can be too high.", "These states are calculated without spin–orbit coupling, which would split Hf 5d and In 5p.", "The remaining notes are on the crystal's structure and ground state.", "r²SCAN can give a metal moments that are too large, or that the real one lacks, and can choose the wrong order."], "values": {"filled_shells": {"Sc 3d": {"electrons_per_atom": 1.9, "centre_eV": -1.54, "lower_mark_eV": -4.8, "upper_mark_eV": -0.3}, "Hf 5d": {"electrons_per_atom": 3.1, "centre_eV": -1.82, "lower_mark_eV": -5.2, "upper_mark_eV": -0.3}, "In 5s": {"electrons_per_atom": 1.1, "centre_eV": -6.21, "lower_mark_eV": -8.5, "upper_mark_eV": -3.0}, "In 5p": {"electrons_per_atom": 2.4, "centre_eV": -2.94, "lower_mark_eV": -6.8, "upper_mark_eV": -0.9}}, "states_at_the_fermi_level_per_eV_per_atom": 0.51, "mean_states_per_eV_per_atom_in_ranges_from_the_fermi_level": {"−1.5 to 0 eV": 0.63, "−0.3 to 0 eV": 0.51, "0 to 0.3 eV": 0.53, "0 to 1.5 eV": 0.62}, "shares_at_the_fermi_level_percent": {"Hf 5d": 42, "Sc 3d": 32, "In 5p": 18, "In 5s": 2, "the rest": 6}, "states_at_the_fermi_level_per_eV_per_atom_of_its_element": {"Sc 3d": 0.65, "Hf 5d": 0.86, "In 5s": 0.024, "In 5p": 0.18}}, "structure": {"cell": {"a": 6.336, "b": 8.808, "c": 3.116}, "sites": [["Sc", "2a", 0, 0, 0], ["Hf", "2b", 0.5, 0, 0], ["In", "4f", 0.25, 0.25, 0.5]], "relaxed_in": "r²SCAN", "starting_structure": "a calculated one from the Alexandria database"}, "ground_state": {"method": "r²SCAN", "program": "our DFT code", "energy_above_hull_meV_per_atom": 21, "magnetic_order": "antiferromagnetic"}, "notes_on_the_results": {"notes": ["Within 1.5 eV of the Fermi level the density of states, per eV and atom and averaged over about 0.1 eV, is highest (0.78) at +1.05 eV. Within 1.5 eV of the Fermi level it is lowest (0.49) at +0.50 eV."]}, "run_times": {"this_property": ["Our DFT code, r²SCAN single point with density of states (8 atoms, 264 k-points, 1,848-point k-mesh for the density of states, spin-polarised): 39 s on 16 vCPUs (AMD EPYC)."]}}